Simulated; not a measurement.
{"material": "A free film of tetragonal (P4₂/nmc) ZrO2 with (112) faces, 8 layers of cations thick, at its crystal's own lattice, with 3 × (O added as a peroxide) on each face of the cell", "series": ["A free film of tetragonal (P4₂/nmc) ZrO2 with (112) faces, 8 layers of cations thick, at its crystal's own lattice, with both faces ended alike. What changes is the ending.", "A free film of a compound in the phase tetragonal (P4₂/nmc) with (112) faces, 8 layers of cations thick, at its crystal's own lattice, with 3 × (O added as a peroxide) on each face of the cell. What changes is the compound.", "A free film of ZrO2 with faces that come from the fluorite cube's {110}, 8 layers of cations thick, at its crystal's own lattice, with 3 × (O added as a peroxide) on each face of the cell. What changes is the phase and its face.", "A free film of tetragonal (P4₂/nmc) ZrO2 with (112) faces, 8 layers of cations thick, at its crystal's own lattice, with n × (O added as a peroxide) on each face of the cell. What changes is the number n."], "method": "Plane-wave PAW DFT in VASP 6.6.1, with static nuclei and a 600 eV cutoff, on a neutral periodic film of Zr16O38 with 14 Å of vacuum and a dipole correction. It was cut from the crystal's r²SCAN+rVV10 structure (indexed on a cell of 3.595, 3.595 and 5.204 Å at 90.0°, 90.0° and 90.0°), with a face of 5.084 × 7.275 Å at 90.0°. Energies are on a 2×1 k-mesh that is shifted off Γ. Levels are on a 2×2 one with Γ, which can miss a band's edge, and so are HSE06's energies, as differences from r²SCAN+rVV10's. One-shot HSE06 is HSE06's energy and levels on r²SCAN+rVV10's orbitals, without self-consistency. There is no vibrational energy, substrate or electrode. The learned potential PET-MAD, with an electrostatic term of ours, relaxed 429 arrangements of a face on 1 cut of the crystal, with the inside held, and then 42 whole films. It also relaxed 8 starts made from the forms that like films take at another thickness or strain, in a smaller cell or in a like compound. With steps from PET-MAD, r²SCAN+rVV10 relaxed 3 structures, and this is the lowest that keeps the phase. The others ended +0.02 and +0.03 eV from it. No larger cell was searched, and no other phase unless this film or a like one fell into it. Every atom was free, with no symmetry. The other functionals' values are single points on that structure and on its crystal's. By our own marks, a film keeps its phase if at most a twentieth of its middle layers' bonds break, as few are new, and as vectors they lie within 0.3 Å of the crystal's on average, and keep 40% of the differences between their lengths. A bond that moves by over 1.2 Å counts as broken.", "known_errors": ["We have no measured energy for this sort of ending.", "The crystals' ionisation energies in HSE06, one-shot or self-consistent, against 9 from photoemission on oxides and GaN: 7% off on average (our mark is 10%), and 3 are too large in size; the changes between them are 71% off (mark 50%), and 24 of 27 go the right way. This missed our marks.", "A search with twice the effort, from another seed, found a lower form, by over 0.02 J/m², in 3 of 34 films with an ending or moved ions that keep their phase. The largest gain was 0.09 J/m², or 8% of their mean surface energy.", "The records give the forms so found, but a film with no such start may have missed as much.", "In PBEsol, Quantum ESPRESSO's energies for each area differ from VASP's by 1.1% on average, in 82 of our bare films.", "On average over the 319 of our bare ZrO2 films that had both, one-shot HSE06 differs from self-consistent HSE06 by 0.2% in the energy for each area, +0.05 eV (+0.6%) in the ionisation energy and +0.12 eV (+2.4%) in the gap."], "doubts": ["Some of these results are doubtful; see the notes after them."], "thickness_at_the_crystal's_density_nm": 1.45, "r²SCAN+rVV10_phase": "Of the 96 bonds that its middle has as cut, it has broken 2, and it has made 0 new. As vectors they lie 0.18 Å from the crystal's, and have 92% of the differences between their lengths. The coordination there is 6.8. So it keeps its phase.", "energies": {"about": "The film's energy over that of its crystal and the gases, for the area of its two faces, so it's their mean. The cell takes up 3 O2, as free molecules at 0 K.", "surface_energy_J_per_m2": {"r²SCAN+rVV10": 2.23, "r²SCAN": 2.119, "PBEsol": 1.829, "LDA": 1.714, "one-shot HSE06": 2.169, "spread_as_percent_of_the_main_value": 23}, "the_compound's_usual_phase": "monoclinic (P2₁/c)", "the_film's_energy_over_that_phase's_crystal_and_the_gases_meV_per_cation": {"r²SCAN+rVV10": 704.3, "r²SCAN": 691.1, "PBEsol": 606.4, "LDA": 549.3, "one-shot HSE06": 722.5}, "its_own_crystal's_part_of_that_meV_per_cation": {"r²SCAN+rVV10": 60.9, "r²SCAN": 79.8, "PBEsol": 78.7, "LDA": 54.7, "one-shot HSE06": 96.6}, "coverage": "8.11 × (O added as a peroxide) per nm²", "energy_of_the_change_from_the_bare_film_eV": {"for": "each (O added as a peroxide)", "r²SCAN+rVV10": 0.247, "r²SCAN": 0.356, "PBEsol": 0.203, "LDA": -0.094, "one-shot HSE06": 0.489, "methods_agree_on_the_sign": "no"}}, "r²SCAN+rVV10_stress": {"about": "The film's stress beyond its crystal's, as the mean of its two faces. It's positive where a face would shrink, and x is along the cell's first axis.", "surface_stress_N_per_m": {"xx": -1.59, "yy": 2.58, "xy": -0.01}}, "levels_eV": {"the_top's_vacuum_over_the_bottom's": {"r²SCAN+rVV10": 0.0, "r²SCAN": 0.0, "PBEsol": 0.0, "LDA": 0.0}, "about_the_edges": "Against the vacuum beside each face. The film's own edges are its last filled and first empty levels, wherever in the film they lie. The crystal's edges are those of the bulk, placed by the mean potential at the middle layers' cations, so they leave out surface states and confinement.", "the_film's_own_edges": {"r²SCAN+rVV10": {"top": {"ionisation_energy": 7.23, "electron_affinity": 4.23}, "bottom": {"ionisation_energy": 7.23, "electron_affinity": 4.24}, "gap": 3.0}, "one-shot HSE06": {"top": {"ionisation_energy": 8.11, "electron_affinity": 3.65}, "bottom": {"ionisation_energy": 8.12, "electron_affinity": 3.66}, "gap": 4.46}}, "the_crystal's_edges": {"r²SCAN+rVV10": {"top": {"ionisation_energy": 8.71, "electron_affinity": 4.13}, "bottom": {"ionisation_energy": 8.72, "electron_affinity": 4.13}, "gap": 4.58}, "one-shot HSE06": {"top": {"ionisation_energy": 9.43, "electron_affinity": 3.64}, "bottom": {"ionisation_energy": 9.44, "electron_affinity": 3.64}, "gap": 5.8}}, "change_in_the_crystal's_ionisation_energy_from_the_bare_film_as_the_faces'_mean": {"r²SCAN+rVV10": 1.62, "one-shot HSE06": 1.62, "methods_agree_on_the_sign": "yes"}, "a_triplet's_energy_over_this_state_in_r²SCAN+rVV10": "about 3.5. "}, "r²SCAN+rVV10_structure": {"about": "Coordinations are Hoppe's effective ones, with their weighted bond lengths. An anion's charge is Bader's, with its hydrogens'. A face's anions are those down to 1.2 Å under its outer layer of cations.", "space_group_within_0.05_A": "P2_1", "its_cut_leaves_two_like_faces": true, "the_crystal": {"coordination": 6.7, "bond_A": 2.156, "bader_charge_e": 2.69, "anions": ["8 O on 4 cations at 2.23 Å, -1.34 e"]}, "layers_of_cations_from_the_top": {"coordination": [7.1, 6.4, 7.3, 6.4, 6.4, 7.3, 6.4, 7.1], "bond_A": [2.158, 2.127, 2.185, 2.143, 2.142, 2.185, 2.127, 2.158], "bader_charge_e": [2.64, 2.65, 2.7, 2.68, 2.68, 2.7, 2.65, 2.64]}, "spacings_between_them_A": [1.766, 1.823, 1.877, 1.755, 1.877, 1.823, 1.766], "their_changes_from_the_crystal's_percent": [-2.9, 0.3, 3.2, -3.5, 3.2, 0.3, -2.9], "each_face's_anions_and_any_foreign_ones_inside": {"top": ["1 O on 3 cations at 2.07 Å, -1.29 e", "1 O of a peroxide on 1 cation at 2.04 Å, -0.56 e", "4 O of a peroxide on 2 cations at 2.21 Å, -0.66 e", "1 O of a peroxide on 3 cations at 2.18 Å, -0.78 e"], "bottom": ["1 O on 3 cations at 2.07 Å, -1.29 e", "1 O of a peroxide on 1 cation at 2.04 Å, -0.56 e", "4 O of a peroxide on 2 cations at 2.21 Å, -0.66 e", "1 O of a peroxide on 3 cations at 2.18 Å, -0.78 e"]}, "cell_A": [[5.084, 0.0, 0.0], [0.0, 7.275, 0.0], [0.0, 0.0, 30.2]], "fractional_positions": {"O": "0.0079 0.6668 0.7688; 0.0649 0.0924 0.7413; 0.1644 0.5769 0.7334; 0.5695 0.9800 0.7238; 0.5722 0.1819 0.7221; 0.6967 0.5738 0.7022; 0.0765 0.0765 0.6925; 0.2104 0.3814 0.6591; 0.2037 0.7833 0.6534; 0.7103 0.8527 0.6480; 0.7213 0.3017 0.6448; 0.2446 0.0927 0.6024; 0.7647 0.5887 0.5941; 0.2588 0.5509 0.5838; 0.7715 0.0606 0.5794; 0.2471 0.8487 0.5374; 0.7451 0.3455 0.5345; 0.2390 0.2884 0.5269; 0.7442 0.7957 0.5237; 0.2446 0.5870 0.4763; 0.7385 0.0944 0.4731; 0.2446 0.0370 0.4656; 0.7471 0.5337 0.4626; 0.2704 0.3221 0.4205; 0.7576 0.8317 0.4162; 0.2633 0.7938 0.4060; 0.7431 0.2900 0.3975; 0.2202 0.0808 0.3553; 0.2093 0.5300 0.3520; 0.7025 0.5997 0.3466; 0.7093 0.0013 0.3409; 0.5754 0.3062 0.3075; 0.1955 0.8092 0.2978; 0.0712 0.2005 0.2779; 0.0681 0.4025 0.2762; 0.6631 0.8055 0.2665; 0.5635 0.2905 0.2587; 0.5055 0.7162 0.2312", "Zr": "0.9426 0.8089 0.7117; 0.9377 0.3474 0.7084; 0.4718 0.0776 0.6585; 0.4926 0.5824 0.6446; 0.9934 0.8303 0.5919; 0.9927 0.3208 0.5905; 0.5018 0.0695 0.5291; 0.5026 0.5689 0.5290; 0.0017 0.3126 0.4710; 0.0023 0.8135 0.4709; 0.4919 0.0622 0.4094; 0.4926 0.5525 0.4081; 0.9915 0.8001 0.3554; 0.9708 0.3050 0.3415; 0.4370 0.0351 0.2916; 0.4409 0.5738 0.2883"}}, "notes_on_the_results": {"doubts": ["The bare film that its change counts from is only metastable, 0.11 J/m² over one that has left the phase, in r²SCAN+rVV10."]}, "run_times": ["a crystal's r²SCAN+rVV10 relaxation in VASP, with steps from PET-MAD, 10 runs (12 to 24 atoms): 274 to 1,537 s each on 16 vCPUs (AMD EPYC, Intel Xeon).", "a search of the faces with the learned potential PET-MAD, 5 runs (48 to 54 atoms): 198 to 364 s each on 16 vCPUs (AMD EPYC, Intel Xeon).", "a film's r²SCAN+rVV10 relaxation in VASP, with steps from PET-MAD, 7 runs (48 to 54 atoms): 267 to 815 s each on 16 vCPUs (AMD EPYC, Intel Xeon).", "relaxations with the learned potential PET-MAD, 5 runs (48 to 54 atoms): 27 to 134 s each on 8 vCPUs (AMD EPYC, Intel Xeon).", "a film's single points in VASP, in r²SCAN+rVV10, r²SCAN, PBEsol and the LDA, with Bader's charges by critic2, 2 runs (48 to 54 atoms): 713 to 893 s each on 16 vCPUs (AMD EPYC).", "a film's r²SCAN+rVV10 single point in VASP, as a triplet (54 atoms): 2,698 s on 16 vCPUs (Intel Xeon).", "a film's one-shot HSE06 single point in VASP, after one in r²SCAN+rVV10, 2 runs (48 to 54 atoms): 776 to 1,143 s each on 16 vCPUs (AMD EPYC).", "a crystal's single points in VASP, in r²SCAN+rVV10, r²SCAN, PBEsol and the LDA, with Bader's charges by critic2 (12 atoms): 152 s on 8 vCPUs (Intel Xeon).", "a crystal's one-shot HSE06 single point in VASP, after one in r²SCAN+rVV10, 3 runs (12 atoms): 183 to 213 s each on 8 vCPUs (AMD EPYC).", "a crystal's single points in VASP, in r²SCAN+rVV10, r²SCAN, PBEsol and the LDA, with Bader's charges by critic2, 2 runs (12 atoms): 155 to 179 s each on 16 vCPUs (AMD EPYC).", "a film's HSE06 single point in VASP, after one in r²SCAN+rVV10 (48 atoms): 4,125 s on 32 vCPUs (Intel Xeon).", "a crystal's HSE06 single point in VASP, after one in r²SCAN+rVV10 (12 atoms): 835 s on 32 vCPUs (AMD EPYC).", "a crystal's r²SCAN+rVV10 relaxation in VASP, with steps from PET-MAD, 2 runs (12 atoms): 330 to 446 s each on 8 vCPUs (Intel Xeon).", "a molecule's r²SCAN+rVV10 relaxation in VASP, with steps from PET-MAD, and its single points in the other functionals (2 atoms): 832 s on 16 vCPUs (AMD EPYC)."]}